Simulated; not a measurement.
{"formula": "Co3Mn3Ti2O16", "space_group": "Cm", "property": "refractive index and optical absorption", "method": {"name": "r²SCAN+U by independent particles, moved to HSE06's gap, without excitons, local fields, phonons or spin–orbit coupling", "program": "dft", "known_error": "We have no test on magnets, and in our tests on 54 other crystals with direct gaps over 1.2 eV, it missed the refractive index measured below the gap by 3% on average."}, "notes": ["In a magnet one shift for all transitions is crude, and those within an ion's own shell, which colour many such crystals, are missing.", "The onsets share the error of HSE06's gap. In our tests on 44 magnetic insulators of 3d metals, HSE06 missed the measured gap, mostly an edge of absorption, by 0.7 eV on average, and was usually too wide.", "The remaining notes are on the crystal's structure and ground state.", "In our tests on oxides, the gap in r²SCAN with a U missed measured ones by 0.5 eV on average, and was about as often too wide as too narrow.", "r²SCAN+U can choose the wrong magnetic order, or give one to a crystal that really has none."], "structure": {"cell": {"a": 9.737, "b": 5.632, "c": 8.908, "beta": 90.79}, "sites": [["Co", "2a", 0, 0, 0], ["Co", "4b", 0.0842, 0.2517, 0.499], ["Mn", "2a", 0.3361, 0, 0.4967], ["Mn", "4b", 0.2511, 0.2524, 0.9963], ["Ti", "2a", 0.5013, 0, 0.2182], ["Ti", "2a", 0.8363, 0, 0.7162], ["O", "2a", 0.0059, 0, 0.6052], ["O", "2a", 0.1674, 0, 0.3921], ["O", "2a", 0.1669, 0, 0.892], ["O", "2a", 0.3343, 0, 0.111], ["O", "2a", 0.5015, 0, 0.6077], ["O", "2a", 0.6493, 0, 0.3834], ["O", "2a", 0.686, 0, 0.8735], ["O", "2a", 0.8338, 0, 0.1075], ["O", "4b", 0.085, 0.2448, 0.1083], ["O", "4b", 0.2496, 0.2476, 0.609], ["O", "4b", 0.4103, 0.2798, 0.8782], ["O", "4b", 0.4293, 0.2237, 0.3771]], "relaxed_in": "r²SCAN+U (U = 2.3 eV on Co, 1.7 eV on Mn and 1.4 eV on Ti)", "starting_structure": "a calculated one from the Materials Project"}, "values": {"refractive_index_at_long_wavelengths": 2.63, "electronic_permittivity": 6.91, "refractive_index_at_589_nm": 2.87, "refractive_index_at_589_nm_by_polarisation": {"at 22° from c": 2.71, "along b": 2.93, "at 23° from a": 2.95}, "birefringence_at_long_wavelengths": 0.182, "birefringence_at_589_nm": 0.235, "abbe_number": null, "onset_of_direct_absorption_at_1_per_μm_eV": 2.7, "onset_above_band_gap_eV": 0.0, "onset_of_direct_absorption_at_10_per_μm_eV": 2.93, "direct_absorption_at_589_nm_per_μm": 0, "efficiency_of_an_ideal_solar_cell_0.5_μm_thick_by_direct_absorption_percent": 8.5}, "ground_state": {"method": "r²SCAN+U", "program": "dft", "energy_above_hull_meV_per_atom": 117, "magnetic_order": "antiferromagnetic"}, "notes_on_the_results": {"notes": ["Every transition is moved up by 1.10 eV, which makes the least direct gap 2.70 eV, as in HSE06. That is also its band gap.", "The transition across r²SCAN+U's least direct gap is weak: its Kane energy 2|p|²/m is 0.05 eV, as a mean over polarisations. That is summed over the 2 transitions within about 0.03 eV of the lowest. The first transition at that point whose mean Kane energy is 1 eV or more lies 2.33 eV higher.", "Some polarisation reaches 1 per μm at 2.70 eV, and at 2.89 eV all of them do, a spread of 0.20 eV. The first polarisation lies at 24° from c and the last at 39° from a, 75° apart.", "Up to 10 eV, the mean ε₂, smoothed by 0.1 eV, has peaks of 9.1 at 4.3 eV, 9.0 at 5.4 eV and 6.3 at 7.9 eV.", "The mean index rises by 0.2637 from 656 to 486 nm, for an Abbe number of 7.1, which doesn't count, since the crystal absorbs at or near those wavelengths.", "Sunlight (AM1.5G) offers 4.0 mA/cm² above the band gap of 2.70 eV, of which a film 500 nm thick on a mirror, with no reflection at its front, absorbs 3.9. With only the radiative loss of a perfect absorber with that gap, a film's efficiency would be 8.5%."]}, "run_times": {"this_property": ["HSE06 single point with band energies (48 atoms, 18 k-points, bands at 6 k-points, spin-polarised): 2.5 min on 32 vCPUs (AMD EPYC).", "r²SCAN+U single point with independent-particle optics (48 atoms, 90 k-points, 45-point k-mesh for the optics, 414 bands, k·p interpolation between the k-points, spin-polarised): 5.2 min on 16 vCPUs (AMD EPYC).", "r²SCAN+U single point with independent-particle optics (48 atoms, 90 k-points, 1 k-point for the optics, 143 empty bands, spin-polarised): 12 min on 16 vCPUs (Intel Xeon).", "Together these used 5.9 vCPU-hours."]}}